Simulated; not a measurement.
{"formula": "CoRh6Pt5", "space_group": "Immm", "property": "orbital make-up of the electronic states", "method": {"name": "r²SCAN, with Löwdin's projections of the states", "program": "our DFT code", "known_error": "In our tests on 61 crystals, our DFT code and VASP agreed within 0.05 eV on a centre and 1 point on a share nine times in ten, but another choice of orbitals often changes a share by 10 to 60% of itself, and typically moves a centre by 0.1 eV, or by 0.3 for an early metal's d and 0.7 for a metal's p."}, "notes": ["Our DFT code projects the states on free atoms' orbitals, made orthogonal by Löwdin's method, and our own script averages over energy, so counts and shares are approximate.", "A shell's centre is the mean energy of the middle 80% of its filled states, over all its element's atoms, and its marks are the means around their 10% and 90% points. Its count includes its share of the bonds, so a formally empty shell has one too.", "Energies are from the Fermi level, and states are counted down to −12 eV. A shell may have gaps between its marks, so its centre is a mean and needn't be a level. Weight in a distant band can pull a mark far out, and the centre too.", "Densities of states are of both spins, and are converged to about 5%, except beside narrow peaks and in dips. Those at the Fermi level are averaged over about 0.1 eV, so beside a steep edge they take in its tail.", "The rest of the states lies in shells that aren't named, such as most elements' outer s, or in no orbital, as between the atoms. Most metals' empty p shells aren't projected on, so their neighbours' counts and shares take in part of that weight.", "These states are calculated without spin–orbit coupling, which would split Pt 5d.", "The remaining notes are on the crystal's structure and ground state.", "r²SCAN puts the magnetic metals Cr, Fe and Co too low in energy beside many of their compounds, so one that has been made can seem unstable, most of all where that element is among its competing phases.", "r²SCAN can give a metal moments that are too large, or that the real one lacks, and can choose the wrong order."], "structure": {"cell": {"a": 3.851, "b": 7.692, "c": 11.542}, "sites": [["Co", "2a", 0, 0, 0], ["Rh", "4h", 0, 0.2603, 0.5], ["Rh", "8l", 0, 0.2449, 0.1651], ["Pt", "2d", 0.5, 0, 0.5], ["Pt", "4i", 0, 0, 0.3373], ["Pt", "4j", 0.5, 0, 0.1642]], "relaxed_in": "r²SCAN", "starting_structure": "a calculated one from the Alexandria database"}, "values": {"filled_shells": {"Co 3d": {"electrons_per_atom": 7.5, "centre_eV": -3.04, "lower_mark_eV": -5.2, "upper_mark_eV": -0.8}, "Rh 4d": {"electrons_per_atom": 8.2, "centre_eV": -2.84, "lower_mark_eV": -5.7, "upper_mark_eV": -0.6}, "Pt 5d": {"electrons_per_atom": 8.9, "centre_eV": -3.83, "lower_mark_eV": -6.1, "upper_mark_eV": -1.0}}, "states_at_the_fermi_level_per_eV_per_atom": 1.19, "mean_states_per_eV_per_atom_in_ranges_from_the_fermi_level": {"−1.5 to 0 eV": 1.29, "−0.3 to 0 eV": 1.22, "0 to 0.3 eV": 1.25, "0 to 1.5 eV": 0.88}, "shares_at_the_fermi_level_percent": {"Rh 4d": 58, "Pt 5d": 32, "Co 3d": 5, "the rest": 5}, "states_at_the_fermi_level_per_eV_per_atom_of_its_element": {"Co 3d": 0.71, "Rh 4d": 1.39, "Pt 5d": 0.92}}, "ground_state": {"method": "r²SCAN", "program": "our DFT code", "energy_above_hull_meV_per_atom": 21, "magnetic_order": "ferromagnetic"}, "notes_on_the_results": {"notes": ["Within 1.5 eV of the Fermi level the density of states, per eV and atom and averaged over about 0.1 eV, is highest (1.46) at −0.95 eV. Within 1.5 eV of the Fermi level it is lowest (0.27) at the upper end of that range."]}, "run_times": {"this_property": ["Our DFT code, r²SCAN single point with density of states (12 atoms, 10×10×10 k-mesh, 19×19×19 k-mesh for the density of states, spin-polarised): 5.5 min on 16 vCPUs (Intel Xeon)."]}}